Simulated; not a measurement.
{"formula": "CaAl2Si2O7(OH)2·H2O", "space_group": "Cmcm", "property": "the elastic constants, and the bulk, shear and Young's moduli", "method": {"name": "small strains, starting from the crystal as relaxed in BLYP", "program": "our DFT code", "run_in": "BLYP", "as_run": ["Our DFT code strained the relaxed crystal, in BLYP."], "in_general": "The cell is strained slightly along each independent direction, its atoms are relaxed, and the elastic constants are read from the stresses, in the ground state's own method and magnetic order. The moduli are Hill's means for a dense polycrystal at 0 K. They say how a perfect crystal gives at first, and nothing of when it yields or breaks. Our DFT code, VASP or ABINIT gives the forces and stresses, and our own scripts fit the constants to them. Outside our DFT code they also relax the atoms, and they correct VASP's stress for its cutoff."}, "notes": ["Our DFT code strained the relaxed crystal, in BLYP."], "caution": "Some of these results are doubtful; see the notes after them.", "values": {"bulk_modulus_in_GPa": null, "shear_modulus_in_GPa": null, "Young's_modulus_in_GPa": null}, "structure": {"cell": {"a": 5.945, "b": 9, "c": 13.334}, "sites": [["Ca", "4c", 0, 0.1628, 0.25], ["Al", "8d", 0.25, 0.25, 0], ["H", "8f", 0, 0.0384, 0.5628], ["H", "8f", 0, 0.1617, 0.6887], ["Si", "8f", 0, 0.4828, 0.6327], ["O", "4c", 0, 0.4515, 0.25], ["O", "4c", 0, 0.8984, 0.25], ["O", "8f", 0, 0.1451, 0.5518], ["O", "8f", 0, 0.3599, 0.0664], ["O", "16h", 0.2272, 0.3829, 0.6148]], "relaxed_in": "BLYP", "starting_structure": "a measured one from the Crystallography Open Database"}, "notes_on_the_results": {"notes": ["Stiffness: a strain of about 1% moves atoms by up to 0.20 Å, too far for the stresses to be taken as linear in it, so there are no reliable elastic constants. The crystal is very soft along that motion, or unstable. Atoms of the site O2 move furthest, one of them roughly along a, under the strain ε₃ = −1%, ε₆ = +1.5% (x along a and y in the plane of a and b).", "A linear fit to the stresses all the same gives, in GPa, C₁₁ = 205, C₁₂ = 49.8, C₁₃ = 52.6, C₂₂ = 198, C₂₃ = 64.4, C₃₃ = 261, C₄₄ = 52.4, C₅₅ = 52.9, C₆₆ = −10.5 (atoms relaxed under strains of about 1%, x along a and y in the plane of a and b). By those the crystal would be mechanically unstable. These numbers may be far off, and don't count as results."]}, "run_times": {"this_calculation": ["Our DFT code, BLYP relaxation in a fixed cell for the elastic constants, 6 runs (38 atoms, 64 k-points): from 13 s (7 steps) to 42 s (6 steps) on 16 vCPUs, summing to 2.7 min."]}}